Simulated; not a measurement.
{"material": "β-Al₀.₅In₀.₂₅Ga₁.₂₅O₃/β-Al₀.₇₅Ga₁.₂₅O₃ on β-Ga₂O₃(−201)", "family": "junctions of β-Ga₂O₃'s alloys", "design": {"substrate": "beta-Ga2O3", "face": "-201", "first": "beta-Al0.5In0.25Ga1.25O3", "second": "beta-Al0.75Ga1.25O3"}, "junction": "β-Al₀.₅In₀.₂₅Ga₁.₂₅O₃/β-Al₀.₇₅Ga₁.₂₅O₃ on β-Ga₂O₃(−201)", "structure": "β-gallia", "substrate": "β-Ga₂O₃", "face": "(−201)", "method": {"program": "dft", "version": "0.2.0 for most permittivities and relaxations of superlattices", "settings": "PAW at 520 eV. Each layer is relaxed in r²SCAN as a strained bulk crystal. Its band edges are those of a dielectric-dependent hybrid, which is PBE0 with its share of exact exchange set once to the inverse of the layer's electronic permittivity in r²SCAN. r²SCAN adds the shifts from a finer k-mesh and from spin–orbit coupling. The potentials at the atoms of an r²SCAN superlattice line up the two layers, whose middles are held while the interfaces relax, and the barriers are the mean of its two interfaces'."}, "check_against_measurements": {"summary": "The barrier for electrons was compared with 10 measured junctions of β-(Al,Ga)₂O₃ on β-Ga₂O₃ (Bhuiyan et al., 2020, 2021 and 2023; Wakabayashi et al., 2018), each a valence offset from photoemission plus measured gaps, with up to 52% Al, which was rounded to eighths. Its mean error was 0.07 eV in a value and 0.12 eV in a change between two junctions, but nine of the ten come from one laboratory and are uncertain by 0.15 to 0.2 eV, and four are on (100), which isn't offered here since its calculated value depends by up to 0.2 eV on where the alloy's cell is cut. The barrier for holes, on which the type of alignment rests, failed its check, and the face's effect, alloys with In or more Al, other substrates and the gaps are unchecked.", "properties": {"barrier for electrons": {"bar": "met", "least_change_taken_as_resolved": "0.2 eV"}}, "failed": {"barrier for holes": "an error in a change of 0.133 eV, against a bar of 0.06 and 0.125 for predicting no change"}}, "warnings": "An alloy is one small ordered cell, the interfaces are undoped, and the atoms don't vibrate. Whether a layer could be grown, or would relax its strain, separate or take another structure, is untested.", "definitions": "The barrier for electrons is the second layer's conduction edge less the first's, and that for holes is the first's valence edge less the second's. Of the four methods, the last is the result, and the only one that the check against measurements speaks of. The substrate only sets the lattice in the plane. Strain is positive under tension, against a lattice that in an alloy is interpolated linearly between calculated ones.", "barriers_from_the_first_layer_into_the_second_eV": {"r²SCAN": {"electrons": 0.231, "holes": 0.181}, "HSE06": {"electrons": 0.238, "holes": 0.197}, "dielectric-dependent hybrid": {"electrons": 0.28, "holes": 0.268}, "that hybrid with spin–orbit coupling": {"electrons": 0.28, "holes": 0.268}}, "calculated_alignment": "straddling (type I)", "layers": [{"material": "β-Al₀.₅In₀.₂₅Ga₁.₂₅O₃", "is_an_ordered_model_of_an_alloy": true, "strains_along_the_cell_vectors_in_the_plane_percent": [-0.81, -0.49], "principal_strains_in_the_plane_percent": [-0.81, -0.49], "strain_along_the_growth_percent": 0.56, "mean_bonds_A": {"In–O": 2.13, "Al–O": 1.953, "Ga–O": 1.993, "Ga–O in tetrahedra": 1.844}, "electronic_permittivity_r2scan": 3.59, "share_of_exact_exchange": 0.278, "orbitals_of_the_edges_r2scan": {"valence": {"O 2p": 0.983, "Ga 3d": 0.01}, "conduction": {"O 2s": 0.295, "O 2p": 0.065, "In 5s": 0.135, "Al 3s": 0.076, "Ga 4s": 0.415, "Ga 4p": 0.009}}, "gap_eV": {"r²SCAN": 3.067, "HSE06": 4.171, "dielectric-dependent hybrid": 5.182, "that hybrid with spin–orbit coupling": 5.183}, "structure_before_relaxing_A": {"symbols": ["O", "O", "O", "O", "O", "O", "O", "O", "O", "O", "O", "O", "In", "Al", "Ga", "Al", "Ga", "Ga", "Ga", "Ga"], "cell": [[14.736743, 0.0, 0.0], [0.0, 3.039, 0.0], [3.447411, 0.0, 4.710045]], "positions": [[3.297545, 0.0, 1.02208], [10.665917, 1.5195, 1.02208], [13.063611, 0.0, 1.03621], [5.695239, 1.5195, 1.03621], [8.222989, 0.0, 1.248162], [15.59136, 1.5195, 1.248162], [9.961166, 0.0, 3.461883], [2.592794, 1.5195, 3.461883], [5.120543, 0.0, 3.673835], [12.488915, 1.5195, 3.673835], [14.88661, 0.0, 3.687966], [7.518238, 1.5195, 3.687966], [5.031177, 0.0, 0.02826], [12.399549, 1.5195, 0.02826], [13.152977, 0.0, 4.681785], [5.784605, 1.5195, 4.681785], [14.73769, 0.0, 1.813368], [7.369318, 1.5195, 1.813368], [3.446465, 0.0, 2.896678], [10.814836, 1.5195, 2.896678]]}, "structure_after_relaxing_A": {"symbols": ["O", "O", "O", "O", "O", "O", "O", "O", "O", "O", "O", "O", "In", "Al", "Ga", "Al", "Ga", "Ga", "Ga", "Ga"], "cell": [[14.736743, 0.0, 0.0], [0.0, 3.039, 0.0], [3.454112, 0.0, 4.717903]], "positions": [[3.11031, 0.0, 1.056234], [10.776393, 1.5195, 0.9615], [13.049876, -0.0, 0.972454], [5.741629, 1.5195, 1.210007], [8.310127, 0.0, 1.256267], [15.54212, 1.5195, 1.235841], [10.129218, -0.0, 3.386073], [2.533009, 1.5195, 3.507521], [5.002428, 0.0, 3.795764], [12.593011, 1.5195, 3.669541], [14.956164, -0.0, 3.687212], [7.335273, 1.5195, 3.676792], [5.019824, -0.0, 0.00072], [12.425003, 1.5195, -0.020959], [13.24002, -0.0, 4.690929], [5.64737, 1.5195, 4.727805], [14.694509, -0.0, 1.818486], [7.435745, 1.5195, 1.824459], [3.382413, 0.0, 2.915677], [10.984115, 1.5195, 2.80671]]}}, {"material": "β-Al₀.₇₅Ga₁.₂₅O₃", "is_an_ordered_model_of_an_alloy": true, "strains_along_the_cell_vectors_in_the_plane_percent": [1.42, 1.6], "principal_strains_in_the_plane_percent": [1.42, 1.6], "strain_along_the_growth_percent": -1.12, "mean_bonds_A": {"Al–O": 1.952, "Ga–O": 2.003, "Ga–O in tetrahedra": 1.851}, "electronic_permittivity_r2scan": 3.48, "share_of_exact_exchange": 0.288, "orbitals_of_the_edges_r2scan": {"valence": {"O 2p": 0.984, "Ga 3d": 0.01}, "conduction": {"O 2s": 0.306, "O 2p": 0.051, "Al 3s": 0.138, "Ga 4s": 0.497, "Ga 4p": 0.007}}, "gap_eV": {"r²SCAN": 3.48, "HSE06": 4.606, "dielectric-dependent hybrid": 5.731, "that hybrid with spin–orbit coupling": 5.731}, "structure_before_relaxing_A": {"symbols": ["O", "O", "O", "O", "O", "O", "O", "O", "O", "O", "O", "O", "Al", "Al", "Al", "Ga", "Ga", "Ga", "Ga", "Ga"], "cell": [[14.736743, 0.0, 0.0], [0.0, 3.039, 0.0], [3.354943, 0.0, 4.591424]], "positions": [[3.277479, 0.0, 0.996339], [10.645851, 1.5195, 0.996339], [13.043268, 0.0, 1.010113], [5.674897, 1.5195, 1.010113], [8.198485, 0.0, 1.216727], [15.566856, 1.5195, 1.216727], [9.893202, 0.0, 3.374697], [2.52483, 1.5195, 3.374697], [5.048419, 0.0, 3.581311], [12.41679, 1.5195, 3.581311], [14.814208, 0.0, 3.595085], [7.445836, 1.5195, 3.595085], [5.030622, 0.0, 0.027549], [12.398994, 1.5195, 0.027549], [13.061064, 0.0, 4.563876], [5.692693, 1.5195, 4.563876], [14.70209, 0.0, 1.767698], [7.333718, 1.5195, 1.767698], [3.389597, 0.0, 2.823726], [10.757969, 1.5195, 2.823726]]}, "structure_after_relaxing_A": {"symbols": ["O", "O", "O", "O", "O", "O", "O", "O", "O", "O", "O", "O", "Al", "Al", "Al", "Ga", "Ga", "Ga", "Ga", "Ga"], "cell": [[14.736743, 0.0, 0.0], [0.0, 3.039, 0.0], [3.445136, 0.0, 4.581232]], "positions": [[3.366894, 0.0, 0.989491], [10.685802, 1.5195, 0.977762], [13.026165, -0.0, 0.95332], [5.727219, 1.5195, 0.944212], [8.285823, -0.0, 1.168453], [15.57376, 1.5195, 1.206812], [9.942238, 0.0, 3.404323], [2.515341, 1.5195, 3.410379], [5.099283, 0.0, 3.573707], [12.503908, 1.5195, 3.625281], [14.843493, 0.0, 3.618085], [7.559053, 1.5195, 3.590447], [5.052019, 0.0, 0.01432], [12.354915, 1.5195, 0.018298], [13.170861, 0.0, 4.571819], [5.798531, 1.5195, 4.563366], [14.681985, -0.0, 1.752213], [7.394393, 1.5195, 1.723624], [3.406225, 0.0, 2.856964], [10.83089, 1.5195, 2.849446]]}}], "superlattice": {"thicknesses_A": {"β-Al₀.₅In₀.₂₅Ga₁.₂₅O₃": 14.2, "β-Al₀.₇₅Ga₁.₂₅O₃": 13.7}, "atoms_held": [1, 4, 7, 10, 13, 16, 19, 22, 25, 28, 31, 34, 37, 40, 43, 46, 49, 52, 55, 58, 61, 64, 67, 70, 73, 76, 79, 82, 85, 88, 91, 94, 97, 100, 103, 106, 109, 112, 115, 118], "structure_before_relaxing_A": {"symbols": ["O", "O", "O", "O", "O", "O", "O", "O", "O", "O", "O", "O", "O", "O", "O", "O", "O", "O", "O", "O", "O", "O", "O", "O", "O", "O", "O", "O", "O", "O", "O", "O", "O", "O", "O", "O", "In", "In", "In", "Al", "Al", "Al", "Ga", "Ga", "Ga", "Al", "Al", "Al", "Ga", "Ga", "Ga", "Ga", "Ga", "Ga", "Ga", "Ga", "Ga", "Ga", "Ga", "Ga", "O", "O", "O", "O", "O", "O", "O", "O", "O", "O", "O", "O", "O", "O", "O", "O", "O", "O", "O", "O", "O", "O", "O", "O", "O", "O", "O", "O", "O", "O", "O", "O", "O", "O", "O", "O", "Al", "Al", "Al", "Al", "Al", "Al", "Al", "Al", "Al", "Ga", "Ga", "Ga", "Ga", "Ga", "Ga", "Ga", "Ga", "Ga", "Ga", "Ga", "Ga", "Ga", "Ga", "Ga"], "cell": [[14.736743, 0.0, 0.0], [0.0, 3.039, 0.0], [5.961001, 0.0, 27.897405]], "positions": [[3.11031, 0.0, 1.056234], [6.564422, 0.0, 5.774137], [10.018534, 0.0, 10.49204], [10.776393, 1.5195, 0.9615], [14.230505, 1.5195, 5.679403], [2.947874, 1.5195, 10.397306], [13.049876, 0.0, 0.972454], [1.767245, 0.0, 5.690357], [5.221357, 0.0, 10.40826], [5.741629, 1.5195, 1.210007], [9.195741, 1.5195, 5.92791], [12.649853, 1.5195, 10.645813], [8.310127, 0.0, 1.256267], [11.764239, 0.0, 5.97417], [15.218351, 0.0, 10.692073], [0.805377, 1.5195, 1.235841], [4.259489, 1.5195, 5.953744], [7.713601, 1.5195, 10.671647], [10.129218, 0.0, 3.386073], [13.58333, 0.0, 8.103976], [17.037442, 0.0, 12.821879], [2.533009, 1.5195, 3.507521], [5.987121, 1.5195, 8.225424], [9.441233, 1.5195, 12.943327], [5.002428, 0.0, 3.795764], [8.45654, 0.0, 8.513667], [11.910652, 0.0, 13.23157], [12.593011, 1.5195, 3.669541], [16.047123, 1.5195, 8.387444], [4.764492, 1.5195, 13.105347], [14.956164, 0.0, 3.687212], [3.673533, 0.0, 8.405115], [7.127645, 0.0, 13.123018], [7.335273, 1.5195, 3.676792], [10.789385, 1.5195, 8.394695], [14.243497, 1.5195, 13.112598], [5.019824, 0.0, 0.00072], [8.473936, 0.0, 4.718623], [11.928048, 0.0, 9.436526], [18.386004, 1.5195, 27.876446], [1.142372, 1.5195, 4.696944], [4.596484, 1.5195, 9.414847], [13.24002, 0.0, 4.690929], [16.694132, 0.0, 9.408832], [5.411501, 0.0, 14.126735], [5.64737, 1.5195, 4.727805], [9.101482, 1.5195, 9.445708], [12.555594, 1.5195, 14.163611], [14.694509, 0.0, 1.818486], [3.411878, 0.0, 6.536389], [6.86599, 0.0, 11.254292], [7.435745, 1.5195, 1.824459], [10.889857, 1.5195, 6.542362], [14.343969, 1.5195, 11.260265], [3.382413, 0.0, 2.915677], [6.836525, 0.0, 7.63358], [10.290637, 0.0, 12.351483], [10.984115, 1.5195, 2.80671], [14.438227, 1.5195, 7.524613], [3.155596, 1.5195, 12.242516], [13.72923, 0.0, 15.1432], [17.174366, 0.0, 19.724432], [5.882759, 0.0, 24.305664], [6.311395, 1.5195, 15.131471], [9.756531, 1.5195, 19.712703], [13.201667, 1.5195, 24.293935], [8.651758, 0.0, 15.107029], [12.096894, 0.0, 19.688261], [15.54203, 0.0, 24.269493], [16.089555, 1.5195, 15.097921], [4.797948, 1.5195, 19.679153], [8.243084, 1.5195, 24.260385], [3.911416, 0.0, 15.322162], [7.356552, 0.0, 19.903394], [10.801688, 0.0, 24.484626], [11.199353, 1.5195, 15.360521], [14.644489, 1.5195, 19.941753], [18.089625, 1.5195, 24.522985], [5.567831, 0.0, 17.558032], [9.012967, 0.0, 22.139264], [12.458103, 0.0, 26.720496], [12.877677, 1.5195, 17.564088], [16.322813, 1.5195, 22.14532], [19.767949, 1.5195, 26.726552], [15.461619, 0.0, 17.727416], [18.906755, 0.0, 22.308648], [7.615148, 0.0, 26.88988], [8.129501, 1.5195, 17.77899], [11.574637, 1.5195, 22.360222], [15.019773, 1.5195, 26.941454], [10.469086, 0.0, 17.771794], [13.914222, 0.0, 22.353026], [17.359358, 0.0, 26.934258], [17.921389, 1.5195, 17.744156], [6.629782, 1.5195, 22.325388], [10.074918, 1.5195, 26.90662], [15.414355, 0.0, 14.168029], [4.122748, 0.0, 18.749261], [7.567884, 0.0, 23.330493], [7.980508, 1.5195, 14.172007], [11.425644, 1.5195, 18.753239], [14.87078, 1.5195, 23.334471], [8.796454, 0.0, 18.725528], [12.24159, 0.0, 23.30676], [15.686726, 0.0, 27.887992], [16.160867, 1.5195, 18.717075], [19.606003, 1.5195, 23.298307], [8.314396, 1.5195, 27.879539], [10.307578, 0.0, 15.905922], [13.752714, 0.0, 20.487154], [17.19785, 0.0, 25.068386], [17.756729, 1.5195, 15.877333], [6.465122, 1.5195, 20.458565], [9.910258, 1.5195, 25.039797], [13.768561, 0.0, 17.010673], [17.213697, 0.0, 21.591905], [5.92209, 0.0, 26.173137], [6.456483, 1.5195, 17.003155], [9.901619, 1.5195, 21.584387], [13.346755, 1.5195, 26.165619]]}, "structure_after_relaxing_A": {"symbols": ["O", "O", "O", "O", "O", "O", "O", "O", "O", "O", "O", "O", "O", "O", "O", "O", "O", "O", "O", "O", "O", "O", "O", "O", "O", "O", "O", "O", "O", "O", "O", "O", "O", "O", "O", "O", "In", "In", "In", "Al", "Al", "Al", "Ga", "Ga", "Ga", "Al", "Al", "Al", "Ga", "Ga", "Ga", "Ga", "Ga", "Ga", "Ga", "Ga", "Ga", "Ga", "Ga", "Ga", "O", "O", "O", "O", "O", "O", "O", "O", "O", "O", "O", "O", "O", "O", "O", "O", "O", "O", "O", "O", "O", "O", "O", "O", "O", "O", "O", "O", "O", "O", "O", "O", "O", "O", "O", "O", "Al", "Al", "Al", "Al", "Al", "Al", "Al", "Al", "Al", "Ga", "Ga", "Ga", "Ga", "Ga", "Ga", "Ga", "Ga", "Ga", "Ga", "Ga", "Ga", "Ga", "Ga", "Ga"], "cell": [[14.736743, 0.0, 0.0], [0.0, 3.039, 0.0], [5.961001, 0.0, 27.897405]], "positions": [[3.162745, -0.0, 1.108675], [6.564422, 0.0, 5.774137], [10.030026, 0.0, 10.495889], [10.734731, 1.5195, 0.985621], [14.230505, 1.5195, 5.679403], [2.929165, 1.5195, 10.448494], [13.012325, -0.0, 1.006686], [1.767245, 0.0, 5.690357], [5.233625, 0.0, 10.390081], [5.783941, 1.5195, 1.213386], [9.195741, 1.5195, 5.92791], [12.679932, 1.5195, 10.668978], [8.377628, 0.0, 1.25794], [11.764239, 0.0, 5.97417], [15.208184, 0.0, 10.665184], [0.742762, 1.5195, 1.277319], [4.259489, 1.5195, 5.953744], [7.723596, 1.5195, 10.678334], [10.147025, -0.0, 3.413805], [13.58333, 0.0, 8.103976], [16.806498, -0.0, 12.909871], [2.532524, 1.5195, 3.514947], [5.987121, 1.5195, 8.225424], [9.455031, 1.5195, 12.946569], [5.021056, -0.0, 3.810566], [8.45654, 0.0, 8.513667], [11.988193, 0.0, 13.180875], [12.612333, 1.5195, 3.663971], [16.047123, 1.5195, 8.387444], [4.646338, 1.5195, 13.086557], [14.958907, -0.0, 3.709792], [3.673533, 0.0, 8.405115], [7.079862, -0.0, 13.116291], [7.350998, 1.5195, 3.669049], [10.789385, 1.5195, 8.394695], [14.411862, 1.5195, 13.165493], [5.046679, 0.0, 0.007511], [8.473936, 0.0, 4.718623], [11.945086, -0.0, 9.45758], [18.347272, 1.5195, 27.925236], [1.142372, 1.5195, 4.696944], [4.595658, 1.5195, 9.441557], [13.240506, -0.0, 4.711643], [16.694132, 0.0, 9.408832], [5.341728, -0.0, 14.095231], [5.662153, 1.5195, 4.742352], [9.101482, 1.5195, 9.445708], [12.679015, 1.5195, 14.08827], [14.645581, -0.0, 1.867563], [3.411878, 0.0, 6.536389], [6.864256, 0.0, 11.24245], [7.482005, 1.5195, 1.814293], [10.889857, 1.5195, 6.542362], [14.381938, 1.5195, 11.300318], [3.400255, -0.0, 2.963807], [6.836525, 0.0, 7.63358], [10.317239, 0.0, 12.356164], [10.989052, 1.5195, 2.827509], [14.438227, 1.5195, 7.524613], [2.967608, 1.5195, 12.329777], [13.664545, 0.0, 15.093807], [17.174366, 0.0, 19.724432], [5.869196, -0.0, 24.301781], [6.355861, 1.5195, 15.114534], [9.756531, 1.5195, 19.712703], [13.214466, 1.5195, 24.250883], [8.691365, 0.0, 15.07422], [12.096894, 0.0, 19.688261], [15.527826, -0.0, 24.288945], [16.044942, 1.5195, 15.074461], [4.797948, 1.5195, 19.679153], [8.213843, 1.5195, 24.238898], [3.842569, -0.0, 15.321166], [7.356552, 0.0, 19.903394], [10.809086, -0.0, 24.503756], [11.26206, 1.5195, 15.325627], [14.644489, 1.5195, 19.941753], [18.077457, 1.5195, 24.516692], [5.559039, 0.0, 17.541961], [9.012967, 0.0, 22.139264], [12.687337, 0.0, 26.6415], [12.882456, 1.5195, 17.562557], [16.322813, 1.5195, 22.14532], [19.749447, 1.5195, 26.723722], [15.4472, 0.0, 17.708118], [18.906755, 0.0, 22.308648], [7.535484, -0.0, 26.942573], [8.119624, 1.5195, 17.780235], [11.574637, 1.5195, 22.360222], [15.130449, 1.5195, 26.971744], [10.471046, 0.0, 17.751562], [13.914222, 0.0, 22.353026], [17.407523, 0.0, 26.945031], [17.907485, 1.5195, 17.744638], [6.629782, 1.5195, 22.325388], [9.891361, 1.5195, 26.844217], [15.364294, -0.0, 14.15052], [4.122748, 0.0, 18.749261], [7.548384, 0.0, 23.310421], [8.020486, 1.5195, 14.126129], [11.425644, 1.5195, 18.753239], [14.86968, 1.5195, 23.305613], [8.795363, 0.0, 18.706623], [12.24159, 0.0, 23.30676], [15.758959, -0.0, 27.925801], [16.14851, 1.5195, 18.702859], [19.606003, 1.5195, 23.298307], [8.184042, 1.5195, 27.955706], [10.354957, 0.0, 15.86357], [13.752714, 0.0, 20.487154], [17.197155, -0.0, 25.083142], [17.702356, 1.5195, 15.87867], [6.465122, 1.5195, 20.458565], [9.874463, 1.5195, 24.989596], [13.750623, 0.0, 16.965329], [17.213697, 0.0, 21.591905], [5.889936, -0.0, 26.168675], [6.454598, 1.5195, 16.986016], [9.901619, 1.5195, 21.584387], [13.534411, 1.5195, 26.082885]]}}, "run_times": ["r²SCAN relaxation of a strained layer in the DFT code (20 atoms): 26 s on 16 vCPUs (AMD EPYC).", "r²SCAN bands and permittivity of a strained layer in the DFT code (20 atoms): 62 s on 16 vCPUs (AMD EPYC).", "r²SCAN, HSE06, dielectric-dependent hybrid and spin–orbit levels of a strained layer in the DFT code (20 atoms): 37 s on 16 vCPUs (AMD EPYC).", "r²SCAN relaxation of a strained layer in the DFT code (20 atoms): 46 s on 16 vCPUs (Intel Xeon).", "r²SCAN bands and permittivity of a strained layer in the DFT code (20 atoms): 166 s on 16 vCPUs (AMD EPYC).", "r²SCAN, HSE06, dielectric-dependent hybrid and spin–orbit levels of a strained layer in the DFT code (20 atoms): 38 s on 16 vCPUs (AMD EPYC).", "r²SCAN relaxation of the superlattice (120 atoms): 120 s on 16 vCPUs (AMD EPYC)."]}